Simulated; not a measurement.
{"formula": "WFe3Al2", "space_group": "P4/mmm", "property": "magnetocrystalline anisotropy and orbital moments", "method": {"name": "r²SCAN with spin–orbit coupling, in the projected form, by second variation, summed by tetrahedra", "program": "dft", "known_error": "On 20 ferromagnetic metals in our tests, given their measured structures and orders, it had the measured easy direction for 16 and the anisotropy constant within a factor of two for 10, but another order can reverse its sign. r²SCAN has no unique form for spins that can tilt. On 60 random magnets with small cells, in the DFT code but with smearing, older PAW data and coarser k-meshes, the spin–orbit part in its multicollinear form, which we trust less, differed from the projected form's by a median of 21%, and had the other sign for 6. In the projected form, second variation came within 10% of self-consistent runs for 56 of the 58 of those that had both."}, "notes": ["With so heavy an element, second variation can be a third off a self-consistent result.", "The anisotropy is for 0 K, and includes the dipolar energy. We haven't tested the orbital moments against measurements.", "The remaining notes are on the crystal's structure and ground state.", "r²SCAN puts the magnetic metals Cr, Fe and Co too low in energy beside many of their compounds, so one that has been made can seem unstable, most of all where that element is among its competing phases.", "r²SCAN can give a metal moments that are too large, or that the real one lacks, and can choose the wrong order."], "structure": {"cell": {"a": 2.958, "c": 8.795}, "sites": [["W", "1a", 0, 0, 0], ["Fe", "1d", 0.5, 0.5, 0.5], ["Fe", "2h", 0.5, 0.5, 0.1742], ["Al", "2g", 0, 0, 0.3381]], "relaxed_in": "r²SCAN", "starting_structure": "a calculated one from the Alexandria database"}, "values": {"anisotropy_constant_MJ_per_m3": 2.22, "anisotropy_energy_meV_per_magnetic_atom": 0.35, "easy_axis": "c", "direction_is_clear_of_the_k_point_error": true, "orbital_moments_μB": {"spins along c": {"Fe1": 0.059, "Fe2": 0.101}, "spins along a": {"Fe1": 0.059, "Fe2": 0.093}}}, "ground_state": {"method": "r²SCAN", "program": "dft", "energy_above_hull_meV_per_atom": 105, "magnetic_order": "antiferromagnetic"}, "notes_on_the_results": {"notes": ["In the calculated order, spins are parallel out to 2.87 Å, and opposed in all of the Fe1–Fe1 pairs at 2.96 Å and in all of the Fe2–Fe2 pairs at 2.96 Å. An element's sites are numbered as they come in the structure. The real crystal's pattern can be another.", "Spin–orbit coupling is added to the collinear state by second variation. In r²SCAN the spin moments within atomic spheres are Fe1 ±2.13, Fe2 ±2.21 μB.", "The easy axis is c. Spins at right angles to it, along a, cost 0.355 meV per magnetic atom more, so K = 2.22 MJ/m³, to within about 0.04 from the k-points and how they are summed.", "In meV per magnetic atom, the energy along a less that along c is made of +0.327 from spin–orbit coupling in second variation with smearing, +0.003 from removing the smearing and +0.025 from the dipolar fields between the atoms (without a sample's shape). Half the change in each element's spin–orbit energy is W +0.178, Fe +0.141, Al +0.003. That splits what two elements cause together equally between them, and would add up to the first part if second order were exact.", "Orbital moments are means over a site's atoms, projected on orthogonalised (Löwdin) atomic orbitals, in second variation, and positive where parallel to the atom's spin.", "The dipolar part is summed over the spin density of the run without spin–orbit coupling. It leaves out each atom's field on itself, taking an atom to be all the points that lie nearest to it. With touching spheres as the atoms, it would be +0.022 meV per magnetic atom, in place of +0.025.", "In its projected form, r²SCAN sees the spin density only along the direction that is being tested, so a tilt of the spins away from that direction has no exchange field.", "The finest k-mesh has 1,944 points. The directions' energies are summed on it by tetrahedra, which have no smearing but converge more slowly with the k-mesh. The density, the spin and orbital moments and the elements' shares have a Gaussian smearing of 0.1 eV. The PAW data and the cutoff, of 561 eV, are the defaults of the DFT code."]}, "run_times": {"this_property": ["r²SCAN single point (12 atoms, 243 k-points, spin-polarised): 20 s on 4 vCPUs (Intel Xeon).", "NumPy and SciPy, dipolar sum over the spin density: 7 s on 4 vCPUs (Intel Xeon).", "r²SCAN single point with force-theorem magnetic anisotropy, continued from the converged state (12 atoms, 243 k-points, 1,944-point k-mesh for the non-self-consistent bands, spin-polarised): 3.5 min on 4 vCPUs (Intel Xeon).", "Together these used 16 vCPU-minutes."]}}